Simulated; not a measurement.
{"formula": "Y2CoIrGa4", "space_group": "Amm2", "property": "Mössbauer parameters", "of": {"nucleus": "193Ir"}, "method": {"name": "r²SCAN", "program": "dft", "known_error": "These runs use the DFT code's usual PAW data, as the ground state did."}, "notes": ["The hyperfine field rests on the calculated magnetic order, leaves out its orbital and dipolar parts, which can be as large, and isn't given as a value. It has hardly been tested at this nucleus, and may be several times off.", "Spin–orbit coupling is left out, which can move the gradients at and beside Ir. In our tests it moved some heavy elements' by next to nothing, and Bi's in Bi₂Se₃ by over half.", "The gradients are those of the magnetic state, whose order, uneven filling of the orbitals or slight distortion can give a site a gradient or an asymmetry that the structure's symmetry forbids.", "Where the asymmetry is near 1, the signs and Vzz's axis say little.", "The remaining notes are on the crystal's structure and ground state.", "r²SCAN puts the magnetic metals Cr, Fe and Co too low in energy beside many of their compounds, so one that has been made can seem unstable, most of all where that element is among its competing phases.", "r²SCAN can give a metal moments that are too large, or that the real one lacks, and can choose the wrong order."], "structure": {"cell": {"a": 6.716, "b": 4.174, "c": 10.171}, "sites": [["Y", "2a", 0, 0, 0], ["Y", "2b", 0.5, 0, 0.1504], ["Co", "2a", 0, 0, 0.2854], ["Ir", "2b", 0.5, 0, 0.8679], ["Ga", "4c", 0.188, 0, 0.7172], ["Ga", "4c", 0.2975, 0, 0.4298]], "relaxed_in": "r²SCAN", "starting_structure": "a calculated one from the Open Quantum Materials Database"}, "values": {"sites": {"Ir": {"isomer_shift_mm_per_s": 0.5, "quadrupole_splitting_mm_per_s": -1.57, "Vzz_1e21_V_per_m2": -9.03, "asymmetry": 0.9, "Vzz_axis": "along b", "contact_hyperfine_field_T": null}}}, "ground_state": {"method": "r²SCAN", "program": "dft", "energy_above_hull_meV_per_atom": 54, "magnetic_order": "antiferromagnetic"}, "notes_on_the_results": {"notes": ["The parameters are for atoms at rest. Velocities are for the γ ray of 73 keV. The splitting has the sign of eQVzz, for the ground level's tabulated quadrupole moment Q of +751 mb (Stone, IAEA, INDC(NDS)-0833, 2021).", "At Ir the calculation gives a contact hyperfine field of zero.", "By Löwdin's projections in the DFT code, Ir's d orbitals hold 8.11 electrons, and dxy + dx²−y² − (dxz + dyz)/2 − dz² is −0.04, with z along the axis of Vzz. These counts move charge from anions to cations, so they compare only between sites with like neighbours, and to about 0.03 electron. A positive imbalance makes Vzz more positive, but uneven p orbitals, which aren't counted, often outweigh it.", "The isomer shift is against Ir metal, from the density at the nucleus by a straight line that is fitted to the measured shifts of 7 sites. So few sites make the known error itself unsure, and five of them are complex ions, which we calculated in salts of our own choice.", "The remaining notes are on the crystal's structure and ground state.", "Against the structure on which the magnetic orders were first compared, the lowest one's relaxation shifts atoms by up to 0.06 Å."]}, "run_times": {"this_property": ["r²SCAN single point with electric field gradients (16 atoms, 672 k-points, spin-polarised): 11 min on 16 vCPUs (Intel Xeon).", "r²SCAN single point with electric field gradients on a coarser k-mesh as a check (16 atoms, 320 k-points, spin-polarised): 2.8 min on 16 vCPUs (Intel Xeon).", "r²SCAN single point (16 atoms, 378 k-points, spin-polarised): 2.2 min on 16 vCPUs (AMD EPYC).", "Together these used 4.2 vCPU-hours."]}}